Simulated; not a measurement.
{"step": "TiCpCl3* + H* → TiCpCl2* + HCl*", "covered_by": "H*, 19 in the cell, or 13.9 a nm²", "abbreviations": {"Cp": "cyclopentadienyl, C5H5"}, "face": "C54-TiSi₂(111)", "about": "Part of a network of reactions for the thermal atomic layer deposition of TiSi2 on itself. The slab was cut from the crystal at rev-vdW-DF2's lattice (a = 4.805, b = 8.267, c = 8.541 Å), and is 6.9 Å thick, with its lowest 42% of atoms held and Si outermost. In rev-vdW-DF2 it had the lowest surface energy of 26 endings of 9 low-index faces that aren't polar, each in its smallest cell, at chemical potentials midway between those of the film's equilibria with its two neighbouring solids. In rev-vdW-DF2's tests of this slab with Cl, CO and an adatom, a finer k-mesh than the energies' moved an energy of adsorption by up to 0.01 eV (1.1%), a wider cell (where the site was the same) by 0.006 eV (0.5%), and more held layers by 0.04 eV (3.5%), where the percentages are of those energies' mean size. The film is taken to be this form of the crystal, though it may grow in another, or be amorphous.", "method": "Plane-wave PAW DFT in our DFT code. rev-vdW-DF2 made the structures and vibrations, from starts that learned potentials proposed, and r²SCAN+rVV10, optB88-vdW and RPBE are single points on those structures. optB88-vdW is close kin to rev-vdW-DF2, so their agreement shows little. RPBE has no dispersion, so it binds large fragments too weakly, to the slab and to each other. A star marks what is adsorbed. Energies are electronic, with no zero-point energy unless they say so. PET-MAD ran with D3 dispersion. The slab is Ti24Si48, with its lowest 30 atoms held, in a cell of 1.36 nm² by 27.5 Å, with a dipole correction. Its k-mesh is 2×2 shifted for structures and 3×3 for energies, which are extrapolated from a Gaussian smearing of 0.2 eV. Each energy had a search for lower electronic states. rev-vdW-DF2's also tested for a magnet, and the other methods have spin only where it found one. In a bond or a structure the slab's atoms are marked (s) and the layer's (l), and z is from the slab's highest atom under the layer alone. Atoms count as bonded within 1.22 times the sum of their covalent radii plus 0.1 Å, and hollows of different stacking aren't told apart. Wavenumbers are with the slab held still, so by the reduced mass the stretch of a bond to one of its atoms is too low, by up to about half where that atom is much the lighter. The layer is held still too, so the stretch of a heavy atom's bond to one of its light atoms can be several times too low. The layer's copies are spectators, and whatever the equation names is added to them. Every structure has that same count, which stay whole on the slab but are arranged anew, and its energy is taken against the layer alone, as its own search arranged it, which needn't be the lowest way. What is added can squeeze the spectators into the rest of a small cell, which can cost more than on a wide face at this coverage. Only a metal atom that is added, bare or in a complex, may bond to spectators, and not if one of its ligands is their like. Any other bond to one counts as another species, and so as another step. Whether such a layer would form, or last at a process's temperature, isn't tested here. Each reactant and product is at its lowest found, in a cell of its own with the whole layer. But TiCpCl3* was sought by landing the free molecule, so a lower form may lie behind a barrier. A path may pass through such a form, and the values still count from the given one.", "the_layer_alone_in_rev-vdW-DF2": {"copies_by_their_bonds": {"H to 1 Si and 1 Ti": 13, "H to 1 Si": 6}, "it_rebuilds_the_face": "It moves atoms of the slab by up to about 1.3 Å."}, "search": "The learned potential PET-MAD began 18 scans and 40 guesses with the bonds half made, tried tops in 32 further arrangements of the spectators, and refined the lowest. DFT tried 2 of its lowest paths, and a lower one may exist. Moves between sites, of the spectators too, are taken to be faster than the step.", "known_errors": ["Against 15 barriers of small molecules on Ru, Rh, Ir and NiAl, derived from measurements (three are those of functionals that match molecular beams, one of them RPBE), the mean absolute error was 0.41 eV (46% of the mean size) in rev-vdW-DF2, 0.50 (55%) in r²SCAN+rVV10, 0.35 (39%) in optB88-vdW and 0.16 (18%) in RPBE. On average rev-vdW-DF2 put the 7 from the gas 0.56 eV (77%) too low, the 5 splittings on the surface 0.29 eV (31%) too low and the 3 recombinations 0.28 eV (22%) too high. In rev-vdW-DF2, 29 differences between them of over 0.2 eV (0.87 on average) were 58% off, and 86% had the right sign. So rev-vdW-DF2 missed our pass mark (0.2 eV and 25%, with differences under 50% off and 85% right in sign). RPBE met it. Trends between faces are barely tested. No measured case had a halogen, a precursor or a large ligand, or was on Mo or a silicide.", "In all 26 whole reactions that were checked against tabulated enthalpies (of metal halides, carbonyls and RuO₄), all four methods put the way from the gaseous precursor to the film too far uphill, by a mean 1.6 to 1.9 eV a molecule (47% to 57% of the mean size). Their spread doesn't show this error, and how it's shared among the steps is unknown.", "That check is of clean faces. Among spectators only two values were checked, water's binding among O on Ru and CO's barrier to burning among O on Rh (with 0.44 of a layer, against the measured 0.5), and the mean absolute error was 0.18 eV (20% of the mean size) in rev-vdW-DF2, 0.33 (37%) in r²SCAN+rVV10, 0.18 (21%) in optB88-vdW and 0.27 (30%) in RPBE. These are too few for a pass.", "A lower arrangement may exist. A fragment that is no step's reactant has seldom had such a start.", "Of 161 random states and tops on covered faces, a search twice as long from another seed found one lower by over 0.1 eV for 29 (18%), by 1.12 eV at most, and only a higher one for 25. It found one for 1 of the 2 that had none.", "In 14 random cases with no spin in the narrower cells, VASP's r²SCAN+rVV10 gave the saddles' heights over their two ends within 0.008 eV of this program's on average (1.0% of their mean size), and 0.04 eV at worst."], "outcome": "The top is a saddle that was converged on DFT's forces, with a negative curvature along its mode. DFT relaxations from its two sides gave the structures before and after it. Those could stop at 0.05 eV/Å, so either may be a shelf and no true minimum.", "top_above_the_reactants_eV": {"covered": {"rev-vdW-DF2": 1.49, "r²SCAN+rVV10": 1.56, "optB88-vdW": 1.51, "RPBE": 1.51, "range": "0.07 eV, 5% of their mean size (0.07 eV without RPBE)"}}, "rates": {"about": "By transition-state theory, at kT/h over the highest in free energy of the top and the two sides, with no tunnelling, diffusion or count of equivalent paths. Where two fragments meet, a constant is per site, and is to be multiplied by both coverages. The adsorbate's atoms vibrate harmonically on a rigid slab, with imaginary modes and those under 50 cm⁻¹ raised to that, which understates the entropy of what is loosely bound. They leave out the layer's own vibrations and the entropy of its arrangements. The products apart have no energy here, so no rise to them is counted.", "°C": [200, 300, 400], "forward": {"rev-vdW-DF2_zero_point_change_to_the_top_eV": -0.05, "rev-vdW-DF2_prefactor_over_the_top_at_300_°C_per_s": "8.4e+12", "log10_rate_constant_per_s": {"rev-vdW-DF2": [-2.5, 0.2, 2.2], "r²SCAN+rVV10": [-3.3, -0.4, 1.6], "optB88-vdW": [-2.8, 0.0, 2.0], "RPBE": [-2.8, 0.0, 2.0], "range": [0.8, 0.6, 0.6], "range_without_RPBE": [0.8, 0.6, 0.6]}}}, "in_rev-vdW-DF2": {"apart": {"TiCpCl3*": "it lies clear of the slab", "H*": "H to 1 Si and 1 Ti"}, "along_the_path": {"before": {"eV_against_the_top_on_the_structures_mesh": -1.23, "parting_Ti1–Cl14_Å": 2.24, "forming_Cl14–H15_Å": 3.0, "bonded": "H to 1 Si and 1 Ti"}, "top": {"eV_against_the_top_on_the_structures_mesh": 0.0, "parting_Ti1–Cl14_Å": 3.35, "forming_Cl14–H15_Å": 1.35, "bonded": "no bond to the slab; Ti to a spectator's H"}, "after": {"eV_against_the_top_on_the_structures_mesh": -0.28, "parting_Ti1–Cl14_Å": 4.47, "forming_Cl14–H15_Å": 1.31, "bonded": "Ti to 1 Si; Ti to a spectator's H"}}, "at_the_top": {"bonds_to_the_slab_Å": "none, and the nearest contact is 2.28 Å", "own_bonds_Å": {"Ti1–C2": 2.33, "Ti1–C4": 2.37, "C2–C4": 1.42, "Ti1–C6": 2.38, "C4–C6": 1.42, "Ti1–C8": 2.35, "C6–C8": 1.42, "Ti1–C10": 2.31, "C2–C10": 1.42, "C8–C10": 1.42, "Ti1–Cl12": 2.23, "Ti1–Cl13": 2.25, "Cl14–H15": 1.35}, "bader_charge_e": 0.21, "bader_charges_e": {"Ti1": 1.74, "C2": -0.13, "C4": -0.13, "C6": -0.13, "C8": -0.12, "C10": -0.14, "Cl12": -0.56, "Cl13": -0.57, "Cl14": -0.36}, "work_function_eV": {"the_layer_alone": 4.65, "with_it": 4.3}, "moment_of_the_cell_μB": 0.34, "wavenumbers_cm-1": "32i 30 36 41 54 60 75 80 99 106 137 140 174 273 288 339 356 405 440 483 590 595 804 816 822 829 831 898 906 1009 1011 1054 1060 1127 1251 1357 1364 1425 1430 2025 3128 3141 3151 3155 3163", "to_the_nearest_spectators_Å": ["Ti1–H(l) 1.86", "H9–H(l) 2.39", "H15–H(l) 2.56"], "structure_Å": "Ti1 0.00 0.00 3.18; C2 0.42 -1.23 5.12; H3 0.63 -0.68 6.04; C4 1.38 -1.66 4.17; H5 2.45 -1.51 4.23; C6 0.68 -2.28 3.09; H7 1.14 -2.70 2.20; C8 -0.71 -2.23 3.39; H9 -1.50 -2.58 2.74; C10 -0.87 -1.57 4.63; H11 -1.82 -1.34 5.11; Cl12 0.65 1.87 4.21; Cl13 -2.06 0.54 2.45; Cl14 3.20 0.46 2.31; H15 3.15 0.76 1.00; H(l) 0.50 -0.40 1.43; H(l) -1.55 -4.46 1.27; H(l) 1.71 -0.91 -0.30"}}, "notes": ["The clean face's top is no saddle.", "The two faces' tops are bound in unlike ways, so their difference includes a change of path."], "notes_on_the_results": {"doubts": ["TiCpCl3*, with the layer, moves an atom of the slab by about 1.31 Å, so it doesn't simply lie on the face as that was cut.", "H*, with the layer, moves an atom of the slab by about 1.4 Å, so it doesn't simply lie on the face as that was cut.", "The top, with the layer, moves an atom of the slab by about 1.32 Å, so it doesn't simply lie on the face as that was cut."]}, "run_times": ["a search for a fragment's layers with the learned potential PET-MAD (104 atoms): 2,263 s on 16 vCPUs (AMD EPYC).", "anneals by molecular dynamics, and relaxations with a learned potential, and not DFT (91 atoms): 90 s on one shared H100.", "relaxations with a learned potential, and not DFT (91 atoms): 2 s on one shared H100.", "rev-vdW-DF2 relaxation of a slab in our DFT code, 4 runs (91 atoms): 52 to 61 s each on 16 vCPUs (AMD EPYC).", "rev-vdW-DF2 single point on a slab in our DFT code, with a search for lower electronic states, 3 runs (91 atoms): 29 to 456 s each on 16 vCPUs (AMD EPYC, Intel Xeon).", "a search for a fragment's poses with the learned potential PET-MAD (86 atoms): 881 s on 16 vCPUs (AMD EPYC).", "a search for a step's saddles with the learned potential PET-MAD, 2 runs (87 to 106 atoms): 2,783 to 3,281 s each on 16 vCPUs (Intel Xeon).", "a search for a fragment's poses among spectators with the learned potential PET-MAD (105 atoms): 1,045 s on 16 vCPUs (Intel Xeon).", "rev-vdW-DF2 search for a saddle and its ends in our DFT code, with the learned potential PET-MAD choosing the steps (106 atoms): 4,987 s on 16 vCPUs (Intel Xeon).", "r²SCAN+rVV10 single point on a slab in our DFT code, with a search for lower electronic states (91 atoms): 250 s on 16 vCPUs (Intel Xeon).", "optB88-vdW single point on a slab in our DFT code, with a search for lower electronic states (91 atoms): 84 s on 16 vCPUs (Intel Xeon).", "RPBE single point on a slab in our DFT code, with a search for lower electronic states (91 atoms): 37 s on 16 vCPUs (AMD EPYC).", "rev-vdW-DF2 single point on a slab in our DFT code, with a search for lower electronic states (106 atoms): 148 s on 32 vCPUs (AMD EPYC).", "r²SCAN+rVV10 single point on a slab in our DFT code, with a search for lower electronic states (106 atoms): 184 s on 32 vCPUs (AMD EPYC).", "optB88-vdW single point on a slab in our DFT code, with a search for lower electronic states (106 atoms): 144 s on 32 vCPUs (AMD EPYC).", "RPBE single point on a slab in our DFT code, with a search for lower electronic states (106 atoms): 201 s on 32 vCPUs (Intel Xeon).", "rev-vdW-DF2 force constants of an adsorbate by finite differences in our DFT code, 3 runs (106 atoms): 643 to 791 s each on 16 vCPUs (AMD EPYC)."]}